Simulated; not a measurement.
{"formula": "C", "space_group": "R-3m", "property": "thermal expansion", "method": {"name": "the quasi-harmonic approximation to first order (Grüneisen's relation), by finite displacements in r²SCAN+rVV10", "program": "The DFT code for the forces and stresses, with our own scripts for the phonons and their sums", "known_error": "In our test of r²SCAN+rVV10 on four simple layered crystals, none of them a halide, a metal or a magnet, the mean coefficient was up to 15% from the measured one, and an axis's up to a third."}, "notes": ["The phonons are frozen waves at the 19 distinct wavevectors of a superlattice 12.3 Å across, in supercells of up to 10 atoms, with the crystal pulled and pushed by up to 0.8%. The modes that bend and part the layers lie in a small part of the zone, so our own scripts interpolate the force constants to a dense mesh, leaving out the long-range field of any polar mode.", "The modes and the stiffness are kept as at 0 K, so above 300 K a real crystal's coefficient usually rises further than these do.", "The full quasi-harmonic approximation, which lets the crystal soften as it swells, is no surer than the first order. Here the full approximation takes each frequency as a straight line in the strain. In our test on seven cubic crystals, a fifth to a third of its rise over the first-order value came from that simplification.", "The listed modes are at the volume of 0 K, and their Grüneisen parameters are for pressure from all sides. A single mode's is less sure than a group's, above all at a low frequency.", "In a metal the axes are much less sure than their mean.", "Left out are defects, melting and other changes of phase, and any anharmonicity beyond the modes' shift with strain.", "A mean coefficient is over the directions, and at one temperature unless a range is named. The bulk moduli are Reuss's bound. Those at 0 and 300 K are the static lattice's at those temperatures' volumes, so they have only the softening that comes from swelling. The modes are grouped by frequency, and their Grüneisen parameters are weighted by heat capacity. Those, the thermal pressures and any compliances are at the volume of 0 K with zero-point motion, and the mean coefficient is the thermal pressure over three times the modulus there.", "Wavevectors q are in the reciprocal axes of the conventional cell."], "caution": "Some of these results are doubtful; see the notes after them.", "values": {"mean_linear_expansion_at_300_K_1e-6_per_K": 7.4, "expansion_by_axis_at_300_K_1e-6_per_K": {"a": -1.3, "b": -1.3, "c": 25}, "thermal_pressure_by_axis_at_300_K_MPa_per_K": {"a": -1.7, "b": -1.7, "c": 0.98}, "compliances_at_0_K_per_TPa": {"S11 + S12": 0.79, "S13": 0.09, "S33": 25.5}, "mean_linear_expansion_by_temperature_1e-6_per_K": {"100 K": 4.6, "200 K": 6.6, "300 K": 7.4, "400 K": 8.0, "500 K": 8.4, "700 K": 9.0, "1000 K": null, "1300 K": null}, "mean_linear_expansion_from_300_to_1000_K_1e-6_per_K": null, "fully_quasi_harmonic_expansion_at_300_K_1e-6_per_K": 8.6, "mean_gruneisen_parameter_at_300_K": 0.51, "mean_frequency_by_third_of_the_modes_cm-1": {"lowest": 427, "middle": 909, "highest": 1463}, "gruneisen_parameter_by_third_of_the_modes": {"lowest": 0.7, "middle": 0.0, "highest": 0.1}, "part_of_mean_expansion_by_third_of_the_modes_1e-6_per_K": {"lowest": 7.2, "middle": 0.1, "highest": 0.1}, "thermal_pressure_at_300_K_MPa_per_K": 0.81, "zero_point_swelling_percent_of_volume": 0.98, "volume_at_300_K_Å3_per_atom": 8.87, "density_at_300_K_g_per_cm3": 2.25, "static_bulk_modulus_GPa": 38, "bulk_modulus_at_0_K_GPa": 36, "bulk_modulus_at_300_K_GPa": 34, "heat_capacity_at_constant_pressure_at_300_K_J_per_K_mol_atoms": 8.5, "specific_heat_at_300_K_J_per_g_K": 0.708, "calculated_wavevectors": [{"at": "Γ", "modes_as_cm-1_and_gruneisen_parameter": [[882, -0.06], [1583, 0.06], [1583, 0.06]]}, {"at": "q = (0, 0, 3/5)", "modes_as_cm-1_and_gruneisen_parameter": [[26, 5.1], [26, 5.1], [78, 6.4], [883, -0.03], [1588, 0.1], [1588, 0.1]]}, {"at": "q = (0, 0, 6/5)", "modes_as_cm-1_and_gruneisen_parameter": [[41, 4.7], [41, 4.7], [126, 6.2], [886, 0.0], [1592, 0.12], [1592, 0.12]]}, {"at": "q = (1/5, 0, 1/5)", "modes_as_cm-1_and_gruneisen_parameter": [[117, 0.6], [399, 0.03], [656, 0.1], [852, -0.04], [1507, 0.12], [1620, 0.1]]}, {"at": "q = (0, 1/5, 2/5)", "modes_as_cm-1_and_gruneisen_parameter": [[127, 1.5], [399, 0.05], [655, 0.09], [853, -0.02], [1508, 0.12], [1620, 0.1]]}, {"at": "q = (0, 1/5, 1)", "modes_as_cm-1_and_gruneisen_parameter": [[161, 3.2], [399, 0.06], [653, 0.09], [855, 0.0], [1508, 0.13], [1618, 0.09]]}, {"at": "q = (1/5, 0, 7/5)", "modes_as_cm-1_and_gruneisen_parameter": [[172, 3.53], [399, 0.05], [652, 0.1], [855, 0.01], [1508, 0.12], [1617, 0.08]]}, {"at": "q = (1/5, 0, 4/5)", "modes_as_cm-1_and_gruneisen_parameter": [[149, 2.7], [398, 0.02], [654, 0.11], [853, -0.01], [1507, 0.1], [1619, 0.09]]}, {"at": "q = (2/5, 0, 2/5)", "modes_as_cm-1_and_gruneisen_parameter": [[386, 0.13], [611, 0.01], [722, -0.02], [1169, 0.1], [1412, 0.13], [1491, 0.1]]}, {"at": "q = (0, 2/5, 1/5)", "modes_as_cm-1_and_gruneisen_parameter": [[387, 0.12], [611, 0.01], [724, 0.01], [1169, 0.09], [1413, 0.13], [1491, 0.1]]}, {"at": "q = (0, 2/5, 4/5)", "modes_as_cm-1_and_gruneisen_parameter": [[397, 0.37], [612, 0.01], [725, 0.03], [1167, 0.09], [1413, 0.13], [1490, 0.09]]}, {"at": "q = (0, 2/5, 7/5)", "modes_as_cm-1_and_gruneisen_parameter": [[403, 0.49], [611, 0.0], [724, 0.01], [1166, 0.09], [1413, 0.12], [1490, 0.09]]}, {"at": "q = (2/5, 0, 1)", "modes_as_cm-1_and_gruneisen_parameter": [[396, 0.37], [611, 0.01], [722, -0.02], [1167, 0.1], [1412, 0.13], [1491, 0.09]]}, {"at": "q = (1/5, 1/5, 3/5)", "modes_as_cm-1_and_gruneisen_parameter": [[295, 0.45], [718, 0.05], [773, -0.01], [963, 0.09], [1410, 0.15], [1530, 0.09]]}, {"at": "q = (1/5, 1/5, 0)", "modes_as_cm-1_and_gruneisen_parameter": [[286, 0.15], [718, 0.05], [772, -0.02], [965, 0.1], [1408, 0.14], [1530, 0.1]]}, {"at": "q = (1/5, 1/5, 6/5)", "modes_as_cm-1_and_gruneisen_parameter": [[309, 0.86], [718, 0.05], [773, 0.01], [960, 0.09], [1414, 0.16], [1528, 0.09]]}, {"at": "q = (2/5, 1/5, 1/5)", "modes_as_cm-1_and_gruneisen_parameter": [[497, 0.1], [616, 0.02], [866, 0.04], [1269, 0.08], [1301, 0.12], [1364, 0.13]]}, {"at": "q = (1/5, 2/5, 2/5)", "modes_as_cm-1_and_gruneisen_parameter": [[501, 0.18], [617, 0.03], [865, 0.04], [1269, 0.08], [1300, 0.11], [1363, 0.14]]}, {"at": "q = (1/5, 2/5, 1)", "modes_as_cm-1_and_gruneisen_parameter": [[504, 0.2], [617, 0.05], [865, 0.04], [1268, 0.08], [1299, 0.1], [1363, 0.11]]}]}, "measured": ["Measured on C (diamond, Fd-3m): Grüneisen parameter 1.1 (293 K, from expansion).", "Measured on C (diamond, Fd-3m): bulk modulus 445 GPa (adiabatic).", "Measured on C (diamond, Fd-3m): bulk modulus 460 GPa.", "Measured on C (diamond, Fd-3m): bulk modulus 442 GPa.", "Measured on C (phase not stated): density 3.52 g/cm³ (single crystal, 298 K, listed as crystal).", "Measured on C (hex, P63/mmc): density 2.26 g/cm³.", "Measured on C (lonsdaleite (hexagonal diamond), P63/mmc): density 3.51 g/cm³ (calculated density).", "Measured on C (diamond, Fd-3m): heat capacity 6.03 J/(mol K) (293 K, CVD diamond).", "Measured on C (diamond): heat capacity 6.1 J/(mol K) (300 K, given as Cv).", "Measured on C (diamond, Fd-3m): heat capacity 6.23 J/(mol K).", "Measured on C (phase not stated): linear thermal expansion coefficient 1 10⁻⁶/K.", "Measured on C (graphite, P63/mmc): linear thermal expansion coefficient 1 10⁻⁶/K (single crystal, in the basal plane, average coefficient).", "Measured on C (graphite, P63/mmc): linear thermal expansion coefficient 27 10⁻⁶/K (along c, typical value).", "Measured on C (graphite, P63/mmc): linear thermal expansion coefficient 27 10⁻⁶/K (along c, 273 to 1273 K).", "Measured: volume 8.74 Å³/atom (diffraction)."], "structure": {"cell": {"a": 2.455, "c": 10.049}, "sites": [["C", "6c", 0, 0, 0.1667]], "relaxed_in": "r²SCAN+rVV10", "starting_structure": "a measured one from the Crystallography Open Database"}, "ground_state": {"method": "r²SCAN+rVV10", "program": "dft", "energy_above_hull_meV_per_atom": 0, "magnetic_order": "none"}, "notes_on_the_results": {"notes": ["As a check, a set that samples the zone more coarsely (the 8 distinct wavevectors of a superlattice 8.8 Å across, in supercells of up to 8 atoms) gives a mean coefficient of 7.8 × 10⁻⁶/K and a mean Grüneisen parameter of 0.54, both at 300 K. Along an axis the two sets' coefficients differ by up to 1.6 × 10⁻⁶/K.", "By 1000 K its length along an axis has changed by over 1.7%, beyond which this first-order theory isn't trusted. At face value, and if the crystal stays solid, its mean coefficients in 10⁻⁶/K are 9.6 at 1000 K, 9.8 at 1300 K and an average of 8.8 from 300 to 1000 K, none of which is counted as a result.", "In the coarser set of wavevectors, the Grüneisen parameters of the groups of modes differ by up to 0.04, and their mean frequencies by up to 1%.", "Modes with a negative Grüneisen parameter cancel under 1% of what the rest adds to the mean coefficient. In the coarser set that share is 0%.", "In DFT the crystal has no imaginary mode at the wavevectors that were calculated for these numbers, at the volume that it has at rest. The electrons are smeared by 0.25 eV, which can hide an instability that comes from states near the Fermi level. The crystal is stable throughout the zone in the learned potential PET-OMAD, on a structure that the potential relaxed and DFT didn't. But in the learned potential PET-OMat, which relaxes the structure in place of DFT, the crystal has an imaginary mode of 69i cm⁻¹ at rest or under a slight strain. None of the distortions that DFT tried, which a separate search in learned potentials chose and which were frozen in with nothing relaxed, lowers its energy by as much as 0.3 meV per atom. If it has a very soft mode after all, so few wavevectors miss what that adds.", "A separate calculation of its harmonic spectrum, by frozen waves, found no imaginary mode at its own wavevectors.", "The remaining notes are on the crystal's structure and ground state.", "The ground state's bands, in r²SCAN+rVV10, touch or overlap only slightly, and that functional can close a real gap."]}, "run_times": {"this_property": ["The learned potential PET-OMAD, relaxation, and quasi-harmonic phonons in supercells (2-atom unit cell): 48 s on 4 vCPUs (AMD EPYC).", "The learned potential PET-MAD, relaxation (2 atoms): 10 s on 4 vCPUs (AMD EPYC).", "The learned potential PET-OMat, relaxation, and quasi-harmonic phonons in supercells (2-atom unit cell): 48 s on 4 vCPUs (AMD EPYC).", "The learned potential PET-MAD, search for soft phonons and shears in small supercells, with nothing relaxed (2-atom unit cell, 18 irreducible q-points): 17 s on 4 vCPUs (AMD EPYC).", "The learned potential PET-OMat, search for soft phonons and shears in small supercells, with nothing relaxed (2-atom unit cell, 18 irreducible q-points): 14 s on 4 vCPUs (AMD EPYC).", "r²SCAN+rVV10 single point, 69 runs: from 3 s (2 atoms, 1,568 k-points) to 33 s (8 atoms, 384 k-points) on 4 vCPUs (Intel Xeon), summing to 11 min.", "r²SCAN+rVV10 single point, 163 runs: from 3 s (8 atoms, 384 k-points) to 31 s (10 atoms, 330 k-points) on 16 vCPUs (Intel Xeon), summing to 17 min.", "Together these used 5.4 vCPU-hours."]}}